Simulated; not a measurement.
{"formula": "WBr3Cl", "space_group": "P-1", "property": "effective masses", "method": {"name": "r²SCAN+U+rVV10 without spin–orbit coupling or phonons, as the bare bands' conductivity masses, averaged over each edge's carriers at 300 K", "program": "The DFT code and BoltzTraP2 26.3.1"}, "notes": ["A carrier's mass is the harmonic mean over directions.", "The distance to the next band is the least at one k-point, among the states within 0.1 eV of the edge.", "Spin–orbit coupling on its heavy atoms can change the masses markedly.", "The moments are held in their order, which a real crystal may have lost at 300 K. Another order, even of nearly the same energy, can halve or double a heavy mass.", "Values are capped at 50 mₑ. A heavier mass is only rough, and the interpolation's noise can make it far too light.", "These masses can depend strongly on the U, and with the same U two codes differed by a quarter in one of our tests. Real carriers in such a crystal may hop as small polarons, which are left out.", "The remaining notes are on the crystal's structure and ground state.", "The magnetic orders were compared without spin–orbit coupling, which is strong on W, and can change which is lowest.", "r²SCAN+U+rVV10 can choose the wrong magnetic order, or give one to a crystal that really has none.", "With a U, an order of the d orbitals can distort a crystal far more than it really does."], "caution": "Some of these results are doubtful; see the notes after them.", "values": {"electron_mass_mₑ": 5.0, "electron_masses_by_direction_mₑ": {"along a": 1.7, "at 16° from the normal to the ab plane": 42, "at 9° from the normal to the ac plane": "over 50"}, "electron_density_of_states_mass_mₑ": 7.3, "effective_density_of_conduction_states_at_300_K_per_cm3": 4.9e+20, "distance_to_the_next_conduction_band_of_its_spin_eV": 0.11, "hole_mass_mₑ": 4.8, "hole_masses_by_direction_mₑ": {"at 6° from [111]": 2.3, "at 13° from [1−11]": 7.0, "at 16° from [11−1]": 20}, "hole_density_of_states_mass_mₑ": 5.2, "effective_density_of_valence_states_at_300_K_per_cm3": 3e+20, "distance_to_the_next_valence_band_of_its_spin_eV": 0.19}, "structure": {"cell": {"a": 7, "b": 7.121, "c": 7.302, "alpha": 103.99, "beta": 106.43, "gamma": 116.48}, "sites": [["W", "2i", 0.2493, 0.249, 0.0001], ["Br", "2i", 0.0347, 0.775, 0.3112], ["Br", "2i", 0.4619, 0.7233, 0.6895], ["Br", "2i", 0.4668, 0.7008, 0.1728], ["Cl", "2i", 0.0275, 0.8171, 0.8437]], "relaxed_in": "r²SCAN+U+rVV10 (U = 3 eV on W)", "starting_structure": "a calculated one, made by putting other elements into a structure from the Materials Project or the Crystallography Open Database and relaxing it with the learned potential PET-OMat"}, "ground_state": {"method": "r²SCAN+U+rVV10", "program": "dft", "energy_above_hull_meV_per_atom": 35, "magnetic_order": "antiferromagnetic"}, "notes_on_the_results": {"notes": ["Electrons: 1.74 mₑ along a, 42.5 at 16° from the normal to the ab plane and 140 at 9° from the normal to the ac plane, with a harmonic mean of 4.97. Their density-of-states mass, with all bands and valleys, is 7.29 mₑ. At the edge's own wavevector, the next band of its spin lies 0.21 eV higher. Among the states within 0.1 eV of the edge, that vertical distance falls to about 0.11 eV.", "The magnetic cell is twice as large as the crystal's primitive cell. That folds the bands, so the next band can be the same one, brought from another wavevector.", "The remaining notes are on the crystal's structure and ground state.", "The crystal's relaxation began in space group C2/m with 10 atoms in the primitive cell, and didn't keep that symmetry.", "A U works against bonds between atoms of Mo or W, and favours moments in their place. In this crystal, atoms of Mo or W have moments, and their polyhedra share edges or faces. Not all such neighbours really bond. But if these do, their moments, their couplings and the gap may be false, and a form with shorter bonds may be more stable.", "The gap in r²SCAN+U+rVV10 may be too narrow, but a U on Mo or W can also open a gap in a crystal that is really a metal."], "on_the_method": {"known_error": "We have no test on magnets or on bands as narrow as its electrons' and holes', whose masses depend strongly on the functional and the U, and whose real carriers often hop as small polarons."}}, "run_times": {"this_property": ["r²SCAN+U+rVV10 single point with band energies, 5 runs (20 atoms, 80 k-points, spin-polarised): from 51 s (bands at 55 k-points) to 3.5 min (bands at 320 k-points) on 16 vCPUs (Intel Xeon), summing to 10 min.", "BoltzTraP2, band interpolation and Boltzmann transport (20 atoms, 8 bands, 318 irreducible k-points): 3 s on 4 vCPUs (Intel Xeon).", "Together these used 2.8 vCPU-hours."]}}